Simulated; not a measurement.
{"formula": "ScPd6Au2", "space_group": "P4_2/mnm", "property": "plasma frequency and Fermi velocity", "method": {"name": "r²SCAN", "program": "The DFT code and BoltzTraP2 26.3.1", "known_error": "In our tests on 28 metals, its plasma frequencies missed the measured ones by 13% in the median and were mostly too high, most of all in the magnets Fe and FeSn, at 1.7 and 2.6 times the measured."}, "notes": ["BoltzTraP2 interpolated the bands from 1248 irreducible k-points. The sums over the Fermi surface are at 300 K, without spin–orbit coupling. The plasma frequency is Drude's, unscreened. All electrons are taken to have one mean free path λ, which isn't calculated. Correlations that make electrons heavier are left out."], "values": {"plasma_frequency_eV": 4.21, "rms_fermi_velocity_1e5_m_per_s": 4.71, "resistivity_times_mean_free_path_1e-16_ohm_m2": 15.7, "lowest_plasma_frequency_eV": 3.68, "highest_plasma_frequency_eV": 4.46, "resistivity_times_mean_free_path_along_best_axis_1e-16_ohm_m2": 14.4, "resistivity_times_mean_free_path_along_worst_axis_1e-16_ohm_m2": 19.4}, "structure": {"cell": {"a": 8.371, "c": 4.059}, "sites": [["Sc", "2a", 0, 0, 0], ["Pd", "4f", 0.3377, 0.3377, 0], ["Pd", "8i", 0.0039, 0.3321, 0], ["Au", "4g", 0.3282, 0.6718, 0]], "relaxed_in": "r²SCAN", "starting_structure": "a calculated one from the Alexandria database"}, "ground_state": {"method": "r²SCAN", "program": "dft", "energy_above_hull_meV_per_atom": 0, "magnetic_order": "none"}, "notes_on_the_results": {"notes": ["The plasma frequency is 4.46 eV in the ab plane and 3.68 along c, with a root mean square of 4.21. On their own k-mesh, these sums have 0.49 states per eV and atom at the Fermi level.", "The resistivity times λ is 14.4 × 10⁻¹⁶ Ω m² in the ab plane and 19.4 along c, with a harmonic mean of 15.7."]}, "run_times": {"this_property": ["r²SCAN single point with band energies, 11 runs (18 atoms, 160 k-points): from 15 s (bands at 40 k-points) to 93 s (bands at 320 k-points) on 16 vCPUs, summing to 9.0 min.", "BoltzTraP2, band interpolation and Boltzmann transport, 5 runs (18 atoms): from 7 s (10 bands, 40 irreducible k-points) to 20 s (12 bands, 1,248 irreducible k-points) on 4 vCPUs (AMD EPYC), summing to 57 s.", "Together these used 2.5 vCPU-hours."]}}